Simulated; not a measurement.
{"formula": "Cu4SiP8", "space_group": "I4_1/a", "property": "surface energy and band edges", "of": {"face": "(1 1 0)", "termination": "Cu, with P at 0.09 Å, Cu at 0.21 Å and P at 0.82 Å beneath it as cut"}, "method": {"name": "r²SCAN on a slab, with HSE06 for the band edges that are marked so", "program": "dft", "known_error": "In our tests on ten faces, ionisation energies were on average 0.4 eV off in HSE06 and 0.8 in r²SCAN, and up to 1.1 and 1.7 too low (MgO), and seven faces' affinities 0.3 and 0.4 eV off on average, and up to 0.9 and 1.2; the surface energy is untested."}, "notes": ["The band edges given are the crystal's own.", "Broken P–P bonds may be left dangling, and a face that rebonds can have a far lower energy and other band edges.", "The surface stress is rough: in our test on one face of a metal, it went from 0.8 to 1.9 N/m with the mesh and the thickness.", "The cut breaks 12.2 Cu–P (2.26 to 2.58 Å) and 4.1 P–P (2.18 Å) bonds per nm², besides 4.1 Cu–Cu (2.47 Å) contacts, for the two new faces together.", "The slab is bare and stoichiometric. A learned potential (PET-OMat) chose its cut and starting positions, from which r²SCAN relaxed it, with its middle held. A reconstruction may have been missed.", "The remaining notes are on the crystal's structure and ground state.", "The gap in r²SCAN is typically 20 to 30% too narrow, by our tests."], "caution": "Some of these results are doubtful; see the notes after them.", "values": {"surface_energy_J_per_m2": 0.93, "ionisation_energy_eV": 5.63, "electron_affinity_eV": 4.21, "ionisation_energy_hse06_eV": 5.72, "electron_affinity_hse06_eV": 3.8, "work_function_eV": 5.45, "gap_at_face_eV": 0.0, "tensile_surface_stress_averaged_over_directions_N_per_m": 0.6, "outer_atoms_move_out_from_slab_middle_A": {"Cu": -1.03}}, "structure": {"origin_choice": 2, "cell": {"a": 12.182, "c": 5.7}, "sites": [["Cu", "16f", 0.0121, 0.0481, 0.6893], ["Si", "4a", 0, 0.25, 0.125], ["P", "16f", 0.0886, 0.1356, 0.3715], ["P", "16f", 0.1536, 0.4776, 0.1041]], "relaxed_in": "r²SCAN", "starting_structure": "a calculated one from the Materials Project", "slab": {"atoms": 78, "thickness_A": 25.8, "surface_cell": {"a": 5.7, "b": 9.07, "gamma": 71.7}}}, "ground_state": {"method": "r²SCAN", "program": "dft", "energy_above_hull_meV_per_atom": 8, "magnetic_order": "none"}, "notes_on_the_results": {"notes": ["Relaxing forms new Cu–Cu bonds of 2.48 Å in place of severed ones.", "It moves Cu atoms by up to 1.4 Å, so the values are of a face that has rearranged, and may no longer end as it was cut.", "The face has states of its own at the Fermi level. Moments or a larger reconstruction could open a gap and lower the energy.", "HSE06 was run on a mesh that is coarse for a slab with no gap, so its band edges are less sure."]}, "run_times": {"this_property": ["The learned potential PET-OMat, first guess at the structure, which DFT may not use (26 atoms): 8 s on 4 vCPUs (AMD EPYC).", "The learned potential PET-OMat, screening and relaxations of candidate slabs, 5 runs: from 88 s (at most 128 atoms, 1 face) to 9.6 min (at most 128 atoms, 12 faces) on 16 vCPUs, summing to 22 min.", "r²SCAN relaxation in a fixed cell, 8 runs (cell with vacuum): from 24 s (52 atoms, 6 k-points, 7 steps) to 2.3 min (78 atoms, 16 k-points, 8 steps) on 16 vCPUs (AMD EPYC), summing to 7.9 min.", "r²SCAN single point, 11 runs: from 14 s (26 atoms, 90 k-points) to 2.1 min (78 atoms, 60 k-points, cell with vacuum) on 16 vCPUs (AMD EPYC), summing to 9.6 min.", "r²SCAN single point (26 atoms, 80 k-points): 53 s on 4 vCPUs (AMD EPYC).", "r²SCAN single point with band energies, 3 runs (78 atoms, cell with vacuum): from 68 s (15 k-points, bands at 18 k-points) to 3.1 min (60 k-points, bands at 22 k-points) on 16 vCPUs, summing to 6.8 min.", "r²SCAN single point with band energies, 2 runs (26 atoms, bands at 1 k-point): 15 s (45 k-points) and 16 s (24 k-points) on 4 vCPUs (AMD EPYC).", "HSE06 single point with band energies (26 atoms, 45 k-points, bands at 4 k-points): 59 s on 16 vCPUs (AMD EPYC).", "HSE06 single point, 2 runs (52 atoms, cell with vacuum): 2.1 min (6 k-points) and 3.2 min (12 k-points) on 16 vCPUs (AMD EPYC).", "Together these used 14 vCPU-hours.", "These runs were for 3 cuts of its faces together."]}}